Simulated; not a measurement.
{"formula": "CuHgH2F8", "space_group": "P-1", "property": "magnetic ground state among collinear orders", "method": {"name": "r²SCAN+rVV10", "program": "dft", "known_error": "On oxides and halides that come out as metals without a U in our tests, it told rightly whether a magnet has a net moment or is an antiferromagnet in 25 of 44, and gave moments to 32 of 38 that have no magnetic order. Its competing phases and elements may have used any of our builds. Put on one zero, their energies agreed within 0.13 meV per atom in nine of ten, but about one magnetic run in fifty ended in another state."}, "notes": ["The moments are spins alone, and a site's is that within a sphere whose radius is about 0.4 of its atom's shortest bond.", "A label such as F3 counts that element's sites, in the structure's order.", "The values with spin–orbit coupling rest on a further run, with no atom moved and the spins started along c. All the others leave it out.", "Without a U, r²SCAN+rVV10 can turn an insulating oxide or halide with moments into a metal.", "r²SCAN+rVV10 can give a metal moments that are too large, or that the real one lacks, and can choose the wrong order."], "caution": "Some of these results are doubtful; see the notes after them.", "structure": {"cell": {"a": 3.403, "b": 4.99, "c": 8.95, "alpha": 105.03, "beta": 98.9, "gamma": 108.41}, "sites": [["Cu", "1a", 0, 0, 0], ["Hg", "1h", 0.5, 0.5, 0.5], ["H", "2i", 0.27, 0.2264, 0.765], ["F", "2i", 0.0676, 1.0199, 0.2031], ["F", "2i", 0.1512, 0.7803, 0.5272], ["F", "2i", 0.2488, 0.7393, 0.9687], ["F", "2i", 0.4903, 0.385, 0.7488]], "relaxed_in": "r²SCAN+rVV10", "starting_structure": "a calculated one from the Alexandria database"}, "values": {"magnetic_order": "ferromagnetic", "kind_of_order_is_decided_in_this_method": false, "net_moment_μB_per_formula_unit": 0.34, "magnetisation_T": 0.029, "site_moments_μB": {"Cu": 0.15, "F3": 0.09}, "spin_polarisation_at_fermi_level_percent": -63, "with_spin_orbit": {"sizes_of_spin_moments_μB": {"Cu": 0.15}, "net_spin_moment_μB_per_formula_unit": 0.33}, "without_it_on_the_same_k_points": {"sizes_of_spin_moments_μB": {"Cu": 0.15}, "net_spin_moment_μB_per_formula_unit": 0.33}, "list_of_orders": [{"order": "parallel spins", "energy_meV_per_magnetic_atom": 0}, {"order": "spins opposed in none of the Cu–Cu pairs at 4.99 Å and all at 8.57 Å", "energy_meV_per_magnetic_atom": 0.0}, {"order": "spins opposed in all of the Cu–Cu pairs at 4.99 Å and none at 8.57 Å", "energy_meV_per_magnetic_atom": 9.8}, {"order": "spins opposed in all of the Cu–Cu pairs at 4.99 Å and half at 8.57 Å", "energy_meV_per_magnetic_atom": 9.8}]}, "ground_state": {"method": "r²SCAN+rVV10", "program": "dft", "energy_above_hull_meV_per_atom": 104}, "notes_on_the_results": {"notes": ["By their coarse meshes of k-points, the list's energies can be several meV off.", "The polarisation is averaged over about 0.1 eV, and is negative since it favours the minority spin.", "The magnetic order is undecided, since the lowest states are too close to rank with confidence. One of them has opposed spins and no net moment, and the values are for another.", "This is the lowest state found from 15 collinear starts. The list's distances and energies, per Cu, are from rougher runs with fewer k-points, on the structure relaxed from parallel spins. With the two compared states relaxed and with the full k-points, the best other state lies within 0.1 meV per Cu of it. The list leaves out further states, from +9.9 up.", "The ground state's Fermi level lies about 0.5 eV below a gap of about 0.9 eV, with 1 hole between them for every 12 atoms."]}}